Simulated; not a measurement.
{"material": "P4/mmm NbRu(111) on P6₃/mmc Sr(10-11)", "family": "joints between two conductors", "design": {"substrate": "Sr", "film": "NbRu", "fit": 1}, "method": "One abrupt interface between two stoichiometric slabs in vacuum, at 0 K, with the film strained to the substrate. Indices are on the axes of each space group's standard setting. Each crystal was relaxed beforehand in r²SCAN+rVV10 in VASP. The learned potential PET-MAD ranked its faces and endings, and with D3 chose the arrangement, and but for magnetic metals and some other magnets set the film's thinning and inner displacements and each slab's far face, which DFT holds as they are. r²SCAN+rVV10 in our DFT code (PAW, 480 eV, dipole correction) relaxed up to 6 Å on each side of the interface, and the same atoms of each slab alone, for up to three pairs of endings. The values are those of the pair with the highest work of separation less the cost of its two cuts, which is the potential's less what the bare slabs gain in DFT.", "check_against_measurements": {"summary": "The works were compared with published values for 30 pairs. The 6 pairs of solid elements, whose values rest on estimated surface energies, were 0.27 J/m² off (root mean square), but the 24 of a metal on a carbide, nitride or boride, mostly measured as liquid drops and then raised by 28% (the median by which the solid metals' calculated surface energies exceed their liquids' measured surface tensions), were 1.3 J/m² too high on average, and their differences hardly beat predicting none (1.15 against 1.26 J/m²). The work functions of 41 faces, nearly all of elements, were 0.31 eV off, and 0.11 eV too low on average. Works between other compounds, and the distance, are unchecked. About a fifth of the library was added after this comparison: most of its magnets, ordered alloys and semimetals, every crystal of over 24 atoms, and those with Pr, Nd or a noble gas.", "properties": {"work of separation": {"bar": "missed, with an error in a change of 1.18 J/m², against a bar of 0.45 and 1.44 for predicting no change", "least_change_taken_as_resolved": "1.45 J/m²"}, "contact potential": {"bar": "missed, with an error in a change of 0.41 eV, against a bar of 0.30 and 0.82 for predicting no change", "least_change_taken_as_resolved": "0.45 eV"}}}, "warnings": ["Nothing tests how far the two crystals would react in time, or whether this interface could be grown. Other faces, endings or oxygen contents can give very different values."], "caution": "Some of these results are doubtful; see the notes after them.", "substrate": {"formula": "Sr", "space_group": "P6_3/mmc", "lattice_lengths_A": [4.275, 4.275, 7.102], "face": "(10-11)", "cells_in_the_ending": 1, "outer_planes_before_relaxing": "Sr, Sr at 0.5 Å", "bare_work_function_eV": 2.58}, "film": {"formula": "NbRu", "space_group": "P4/mmm", "lattice_lengths_A": [3.039, 3.039, 3.399], "face": "(111)", "cells_in_the_ending": 1, "outer_planes_before_relaxing": "Ru, Nb at 0.9 Å, Ru at 1.8 Å, Nb at 2.7 Å", "on_the_relaxed_bare_face": "each element's outermost atom lies at a depth of 0.0 Å for Ru and 0.5 Å for Nb", "note": "The lattice lengths are the unstrained crystal's, and the bare levels the strained film's.", "bare_work_function_eV": 4.43}, "fit": "4 cells of NbRu(111) on 2 of Sr(10-11), with [1-10] along [1-210], in 68.5 Å² and 72 atoms; the film is strained by −0.4% and −0.5% in the plane and +0.8% along its normal", "values": {"work_of_separation_J_per_m2": 2.92, "shortest_distance_across_A": 3.16, "contact_potential_eV": 1.85}, "standard_errors": {}, "definitions": {"work_of_separation_J_per_m2": "The energy to part the interface into two relaxed slabs, with the film still strained.", "shortest_distance_across_A": "The shortest distance between an atom of the substrate and one of the film.", "contact_potential_eV": "The film's work function less the substrate's, on the bare faces that join."}, "search": ["the learned potential PET-MAD, with D3's dispersion, relaxed 32 placings of 2 pairs of endings, and has a work of separation of 2.73 J/m² for this one", "Sr ends, before relaxing and in one cell of its face, in Sr, Sr at 0.5 Å", "NbRu ends, before relaxing and in one cell of its face, in Ru, Nb at 0.9 Å, Ru at 1.8 Å, Nb at 2.7 Å"], "other_endings": ["in the same DFT with NbRu ending in Nb, Ru at 0.9 Å, Nb at 1.8 Å, Ru at 2.7 Å, which ranks 1.16 J/m² behind: contact potential +0.60 eV and work of separation 1.81 J/m², with a bare work function of 3.18 eV for NbRu and Nb–Sr nearest across (its joined cell's furthest atom, of Sr, moved 1.06 Å)"], "bonding": "shortest distance across 3.16 Å (Ru–Sr, the film's atom first); contacts within 1.17 times their covalent radii and 0.7 Å of both atoms' shortest: Ru–Sr 23.4 per nm² at 3.16–3.69 Å, Nb–Sr 17.5 per nm² at 3.50–3.68 Å", "structure": {"cell_A": [[4.275, 0.0, 0.0], [0.0, 16.019, 0.0], [0.0, 0.0, 38.4]], "symbols": "Sr Sr Sr Sr Sr Sr Sr Sr Sr Sr Sr Sr Sr Sr Sr Sr Nb Ru Nb Ru Nb Ru Nb Ru Nb Ru Nb Ru Nb Ru Nb Ru Nb Ru Nb Ru Nb Ru Nb Ru Nb Ru Nb Ru Nb Ru Nb Ru Nb Ru Nb Ru Nb Ru Nb Ru Nb Ru Nb Ru Nb Ru Nb Ru Nb Ru Nb Ru Nb Ru Nb Ru", "substrate_atoms": 16, "positions_from_the_learned_potential_A": [[2.15, 3.78, 7.33], [0.01, 0.04, 7.79], [0.01, 5.56, 10.52], [2.13, 1.83, 11.03], [2.17, 7.32, 13.89], [0.0, 3.54, 14.27], [2.16, 1.53, 17.65], [0.03, 5.65, 17.74], [0.02, 11.79, 7.33], [2.14, 8.05, 7.79], [2.15, 13.57, 10.52], [4.27, 9.84, 11.03], [4.27, 15.41, 13.85], [2.1, 11.7, 14.19], [2.16, 9.54, 17.77], [0.02, 13.54, 17.73], [2.16, 12.38, 31.07], [2.16, 15.08, 30.26], [0.02, 13.74, 29.61], [0.02, 0.39, 28.57], [2.16, 15.03, 27.62], [0.02, 13.7, 26.79], [0.02, 0.28, 25.79], [2.16, 14.87, 24.87], [0.02, 13.53, 24.04], [0.02, 0.15, 23.01], [2.16, 14.86, 22.11], [0.03, 13.5, 21.37], [0.03, 0.22, 20.16], [2.17, 14.88, 19.65], [2.16, 4.37, 31.07], [2.16, 7.07, 30.26], [0.02, 5.73, 29.61], [0.02, 8.4, 28.57], [2.16, 7.02, 27.62], [0.02, 5.69, 26.79], [0.02, 8.29, 25.79], [2.16, 6.86, 24.87], [0.02, 5.5, 24.04], [0.03, 8.14, 23.02], [2.16, 6.83, 22.13], [0.03, 5.48, 21.37], [0.03, 8.22, 20.21], [2.17, 6.88, 19.67], [0.02, 0.36, 31.07], [0.02, 3.06, 30.26], [2.16, 1.73, 29.61], [2.16, 4.4, 28.57], [0.02, 3.02, 27.62], [2.16, 1.69, 26.79], [2.16, 4.29, 25.79], [0.02, 2.86, 24.87], [2.16, 1.51, 24.03], [2.16, 4.13, 23.01], [0.02, 2.83, 22.1], [2.16, 1.49, 21.35], [2.16, 4.2, 20.16], [0.03, 2.87, 19.61], [0.02, 8.37, 31.07], [0.02, 11.07, 30.26], [2.16, 9.74, 29.61], [2.16, 12.41, 28.57], [0.02, 11.03, 27.62], [2.16, 9.7, 26.79], [2.16, 12.3, 25.79], [0.02, 10.87, 24.87], [2.16, 9.51, 24.04], [2.16, 12.16, 23.02], [0.02, 10.85, 22.13], [2.17, 9.5, 21.38], [2.16, 12.22, 20.19], [0.03, 10.88, 19.67]], "relaxed_positions_A": [[2.15, 3.78, 7.33], [0.01, 0.04, 7.79], [0.01, 5.56, 10.52], [2.13, 1.83, 11.03], [2.15, 7.34, 13.89], [0.0, 3.54, 14.21], [2.16, 1.52, 17.65], [0.02, 5.62, 17.72], [0.02, 11.79, 7.33], [2.14, 8.05, 7.79], [2.15, 13.57, 10.52], [4.27, 9.84, 11.03], [4.27, 15.42, 13.84], [2.12, 11.68, 14.19], [2.16, 9.53, 17.74], [0.02, 13.54, 17.71], [2.16, 12.5, 31.06], [2.16, 15.2, 30.25], [0.02, 13.87, 29.6], [0.02, 0.52, 28.56], [2.16, 15.16, 27.61], [0.02, 13.83, 26.78], [0.02, 0.41, 25.78], [2.16, 15.0, 24.86], [0.02, 13.55, 24.0], [0.02, 0.13, 23.01], [2.16, 14.85, 22.1], [0.02, 13.49, 21.35], [0.02, 0.22, 20.15], [2.16, 14.87, 19.66], [2.16, 4.49, 31.06], [2.16, 7.19, 30.25], [0.02, 5.86, 29.6], [0.02, 8.53, 28.56], [2.16, 7.15, 27.61], [0.02, 5.82, 26.78], [0.02, 8.42, 25.78], [2.16, 6.99, 24.86], [0.02, 5.53, 24.01], [0.02, 8.12, 23.02], [2.16, 6.82, 22.12], [0.02, 5.46, 21.35], [0.02, 8.22, 20.19], [2.16, 6.87, 19.68], [0.02, 0.49, 31.06], [0.02, 3.19, 30.25], [2.16, 1.85, 29.6], [2.16, 4.52, 28.56], [0.02, 3.15, 27.61], [2.16, 1.81, 26.78], [2.16, 4.41, 25.78], [0.02, 2.98, 24.86], [2.16, 1.53, 24.0], [2.16, 4.11, 23.0], [0.02, 2.83, 22.09], [2.16, 1.47, 21.34], [2.16, 4.21, 20.15], [0.02, 2.86, 19.64], [0.02, 8.5, 31.06], [0.02, 11.2, 30.25], [2.16, 9.86, 29.6], [2.16, 12.53, 28.56], [0.02, 11.15, 27.61], [2.16, 9.82, 26.78], [2.16, 12.42, 25.78], [0.02, 10.99, 24.86], [2.16, 9.54, 24.01], [2.16, 12.15, 23.02], [0.02, 10.84, 22.12], [2.16, 9.48, 21.36], [2.16, 12.23, 20.18], [0.02, 10.87, 19.68]], "largest_force_eV_per_A": 0.053}, "notes_on_the_results": {"warnings": ["The joined cell has rearranged, moving an atom of Sr in Sr by 2.3 Å, and another search could end elsewhere."]}, "run_times": ["structure search with the learned potential PET-MAD and D3 (72 atoms): 163 s on 16 vCPUs (AMD EPYC).", "r²SCAN+rVV10 relaxation of a slab in our DFT code, 5 runs (16 to 72 atoms): 21 to 419 s each on 16 vCPUs (AMD EPYC, Intel Xeon).", "r²SCAN+rVV10 single point of a slab in our DFT code, 5 runs (16 to 72 atoms): 14 to 280 s each on 16 vCPUs (AMD EPYC, Intel Xeon)."]}